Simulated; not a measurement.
{"formula": "NiP2Se6", "space_group": "C2", "property": "infrared spectrum", "method": {"name": "r²SCAN+rVV10, from the harmonic vibrations at Γ and the Born charges, with the response to a field in r²SCAN", "program": "dft", "known_error": "In our tests of r²SCAN on 200 measured infrared and Raman lines of 41 crystals, half of the frequencies were within 1.6% and nine in ten within 7%, soft ones worst, but no intensity was compared with a measurement."}, "notes": ["By symmetry, the optical modes are 12A + 12B, seen in both Raman and infrared spectra.", "Only a few kinds of bond are examined in naming a mode's motion, so it may also stretch others.", "The lines are at their harmonic, transverse frequencies. Stability away from Γ wasn't calculated. Intensities are areas, averaged over directions and for a mole of the formula as it's written. A relative one has the largest as 100. Brackets give the direction of the field that is absorbed. Only the main shares of the kinetic energy are given."], "caution": "Some of these results are doubtful; see the notes after them.", "structure": {"cell": {"a": 6.084, "b": 10.543, "c": 6.838, "beta": 106.07}, "sites": [["Ni", "2a", 0, 0, 0], ["P", "4c", 0.0515, 0.667, 0.1648], ["Se", "4c", 0.2271, 0.8501, 0.245], ["Se", "4c", 0.224, 0.1511, 0.2422], ["Se", "4c", 0.2265, -0.001, 0.7591]], "relaxed_in": "r²SCAN+rVV10", "starting_structure": "a calculated one from the Alexandria database"}, "values": {"infrared_active_lines": 24, "strongest_line_cm-1": null}, "ground_state": {"method": "r²SCAN+rVV10", "program": "dft", "energy_above_hull_meV_per_atom": 45, "magnetic_order": "none"}, "notes_on_the_results": {"notes": ["In r²SCAN+rVV10 the gap is only 0.28 eV, under the 0.3 eV that we ask of an infrared spectrum. So the spectrum's numbers are only as calculated, and none but the number of lines counts as a value.", "The Born charges, as means over directions and each element's atoms, are −0.38 for Ni, 1.19 for P and −0.33 for Se. A line's dipole needn't follow from the mean Born charges, since their principal values run from −0.67 to 0.12 for Ni, from 0.00 to 1.85 for P and from −1.34 to 0.48 for Se.", "The remaining notes are on the crystal's structure and ground state.", "In r²SCAN+rVV10, a gap as narrow as this crystal's is often half the real one, or less."]}, "run_times": {"this_property": ["r²SCAN+rVV10 finite-difference Γ-point phonons with their ground state (9 atoms, 180 k-points): 2.2 min on 16 vCPUs (AMD EPYC).", "r²SCAN DFPT permittivity and Born charges with their ground state (9 atoms, 180 k-points, further k-points of its own for the field's response): 57 s on 16 vCPUs (AMD EPYC).", "Together these used 51 vCPU-minutes."]}}